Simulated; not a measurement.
{"formula": "MgZnSi2P4", "space_group": "I-4", "property": "infrared spectrum", "method": {"name": "r²SCAN, from the harmonic vibrations at Γ and the Born charges", "program": "dft", "known_error": "In our tests of r²SCAN on 200 measured infrared and Raman lines of 41 crystals, half of the frequencies were within 1.6% and nine in ten within 7%, soft ones worst, but no intensity was compared with a measurement."}, "notes": ["By symmetry, the optical modes are 3A, seen in Raman spectra alone; and 6B + 6E, seen in both Raman and infrared spectra.", "Only a few kinds of bond are examined in naming a mode's motion, so it may also stretch others.", "The lines are at their harmonic, transverse frequencies. Stability away from Γ wasn't calculated. Intensities are areas, averaged over directions and for a mole of the formula as it's written. A relative one has the largest as 100, and is null where symmetry forbids the line. Brackets give the direction of the field that is absorbed. Only the main shares of the kinetic energy are given.", "The remaining notes are on the crystal's structure and ground state.", "The gap in r²SCAN is typically 20 to 30% too narrow, by our tests."], "values": {"infrared_active_lines": 12, "strongest_line_cm-1": 481, "its_intensity_km_per_mol": 1450, "total_intensity_km_per_mol": 3284, "highest_polar_longitudinal_frequency_cm-1": 512, "lines": [{"frequency_cm-1": 114, "symmetry": "E (⊥ c)", "relative_intensity": 0, "raman_active": true, "kinetic_energy": "Zn 41%, P 34%, Mg 18%"}, {"frequency_cm-1": 134, "symmetry": "B (∥ c)", "relative_intensity": 0, "raman_active": true, "kinetic_energy": "Zn 63%, Si 18%, P 16%"}, {"frequency_cm-1": 178, "symmetry": "B (∥ c)", "relative_intensity": 0, "raman_active": true, "kinetic_energy": "Mg 48%, P 32%, Si 20%"}, {"frequency_cm-1": 195, "symmetry": "E (⊥ c)", "relative_intensity": 3, "raman_active": true, "kinetic_energy": "P 42%, Si 31%"}, {"frequency_cm-1": 268, "symmetry": "E (⊥ c)", "relative_intensity": 11, "raman_active": true, "kinetic_energy": "P 53%, Si 23%, Zn 20%", "motion": "stretches Zn–P"}, {"frequency_cm-1": 305, "symmetry": "A", "relative_intensity": null, "raman_active": true, "kinetic_energy": "P 100%"}, {"frequency_cm-1": 319, "symmetry": "B (∥ c)", "relative_intensity": 10, "raman_active": true, "kinetic_energy": "P 71%, Si 16%", "motion": "stretches Zn–P"}, {"frequency_cm-1": 328, "symmetry": "A", "relative_intensity": null, "raman_active": true, "kinetic_energy": "P 100%"}, {"frequency_cm-1": 362, "symmetry": "E (⊥ c)", "relative_intensity": 20, "raman_active": true, "kinetic_energy": "Mg 54%, P 39%"}, {"frequency_cm-1": 382, "symmetry": "A", "relative_intensity": null, "raman_active": true, "kinetic_energy": "P 100%", "motion": "stretches Si–P"}, {"frequency_cm-1": 385, "symmetry": "B (∥ c)", "relative_intensity": 23, "raman_active": true, "kinetic_energy": "P 45%, Mg 40%, Si 16%"}, {"frequency_cm-1": 449, "symmetry": "B (∥ c)", "relative_intensity": 3, "raman_active": true, "kinetic_energy": "Si 62%, P 38%", "motion": "stretches Si–P"}, {"frequency_cm-1": 453, "symmetry": "E (⊥ c)", "relative_intensity": 16, "raman_active": true, "kinetic_energy": "Si 57%, P 42%", "motion": "stretches Si–P"}, {"frequency_cm-1": 481, "symmetry": "B (∥ c)", "relative_intensity": 40, "raman_active": true, "kinetic_energy": "P 53%, Si 47%", "motion": "stretches Si–P"}, {"frequency_cm-1": 481, "symmetry": "E (⊥ c)", "relative_intensity": 100, "raman_active": true, "kinetic_energy": "Si 55%, P 44%", "motion": "stretches Si–P"}]}, "structure": {"cell": {"a": 5.525, "c": 10.435}, "sites": [["Mg", "2a", 0, 0, 0], ["Zn", "2c", 0, 0.5, 0.25], ["Si", "2b", 0, 0, 0.5], ["Si", "2d", 0, 0.5, 0.75], ["P", "8g", 0.2201, 0.2413, 0.6289]], "relaxed_in": "r²SCAN", "starting_structure": "a calculated one from the Open Quantum Materials Database"}, "ground_state": {"method": "r²SCAN", "program": "dft", "energy_above_hull_meV_per_atom": 16, "magnetic_order": "none"}, "notes_on_the_results": {"notes": ["The Born charges, as means over directions and each element's atoms, are 1.88 for Mg, 1.78 for Zn, 2.27 for Si and −2.05 for P. A line's dipole needn't follow from the mean Born charges, since their principal values run from 1.35 to 2.00 for Zn and from 1.96 to 2.86 for Si."]}, "run_times": {"this_property": ["r²SCAN DFPT Γ-point phonons, permittivity and Born charges with their ground state (8 atoms, 5×5×5 k-mesh, further k-points of its own for the field's response): 31 s on 16 vCPUs (AMD EPYC)."]}}